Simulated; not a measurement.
{"formula": "Cu3MnS4", "space_group": "I-42m", "property": "magnetic ground state among collinear orders", "method": {"name": "r²SCAN", "program": "dft", "known_error": "On metals of V to Ni other than oxides and halides in our tests, it told rightly whether a magnet has a net moment or is an antiferromagnet in 82 of 96, made strong magnets' net moments 14% too large on average, and gave moments to 13 of 22 that have no magnetic order. Its competing phases and elements may have used any of our builds. Put on one zero, their energies agreed within 0.13 meV per atom in nine of ten, but about one magnetic run in fifty ended in another state."}, "notes": ["The moments are spins alone, and a site's is that within a sphere whose radius is about 0.4 of its atom's shortest bond.", "A label such as Cu1 counts that element's sites, in the structure's order.", "The polarisation is averaged over about 0.1 eV.", "In our tests r²SCAN made most magnetic metals' net moments too large, a few by over half. A weak moment can be several times too large, and even a large one may not be real.", "Without a U, r²SCAN can turn an insulating sulfide or selenide with moments into a metal, as r²SCAN did GaV₄S₈ in our tests, though most such metals had no gap in HSE06 either."], "caution": "Some of these results are doubtful; see the notes after them.", "structure": {"cell": {"a": 5.235, "c": 10.406}, "sites": [["Cu", "2a", 0, 0, 0], ["Cu", "4d", 0, 0.5, 0.25], ["Mn", "2b", 0, 0, 0.5], ["S", "8i", 0.2496, 0.2496, 0.3748]], "relaxed_in": "r²SCAN", "starting_structure": "a calculated one from the Alexandria database"}, "values": {"magnetic_order": "ferrimagnetic", "kind_of_order_is_decided_in_this_method": true, "net_moment_μB_per_formula_unit": 2.0, "magnetisation_T": 0.16, "site_moments_μB": {"Cu1": -0.29, "Cu2": -0.29, "Mn": 3.37, "S": -0.17}, "spin_polarisation_at_fermi_level_percent": 96, "whole_band_gap_of_the_insulating_spin_eV": 1.82, "list_of_orders": [{"order": "parallel spins on Mn with Cu1 and Cu2 opposed", "energy_meV_per_magnetic_atom": 0}, {"order": "spins opposed in none of the Mn–Mn pairs at 5.24 Å and half at 6.39 Å", "energy_meV_per_magnetic_atom": 39}, {"order": "spins opposed in none of the Mn–Mn pairs at 5.24 Å and all at 6.39 Å", "energy_meV_per_magnetic_atom": 61}, {"order": "spins opposed in half of the Mn–Mn pairs at 5.24 Å and half at 6.39 Å", "energy_meV_per_magnetic_atom": 83}, {"order": "spins opposed in all of the Mn–Mn pairs at 5.24 Å and half at 6.39 Å", "energy_meV_per_magnetic_atom": 84}]}, "ground_state": {"method": "r²SCAN", "program": "dft", "energy_above_hull_meV_per_atom": 15}, "notes_on_the_results": {"notes": ["By their coarse meshes of k-points, the list's energies can be several meV off.", "Learned potentials relaxed some other structures of this formula and put them higher, and DFT didn't calculate them, so one may still be lower.", "This is the lowest state found from seven collinear starts. The list's distances and energies, per Mn, are from rougher runs with fewer k-points, on the structure relaxed from parallel spins. With the two compared states relaxed and with the full k-points, the best other state of short period whose large spins aren't parallel (spins opposed in none of the pairs at 5.24 Å and all at 6.39 Å) lies 63 meV per Mn higher. An order that turns over less often, as with two layers up and two down, or unevenly, as with one spin in four, lies closer to parallel spins, at +40 meV per Mn with the full k-points, but isn't counted as the best other state.", "It is a half-metal, with its gap in the minority spin."]}}